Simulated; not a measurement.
{"subject": "Diffusion of one V adatom on Au(111)", "series": ["Adatoms on Au(111), in which the adatom changes", "V adatoms on metals' close-packed faces, in which the substrate's metal changes"], "substrate": "The cell has Au₆₄ and one adatom, in 11.60 × 11.60 Å at 60°, and is 22.6 Å high. It was cut from the fcc crystal (a = 4.101 Å in r²SCAN+rVV10), with close-packed rows along x, and its lowest 32 atoms are held. The clean slab was relaxed in each semilocal method, also from one random shake, which found nothing lower by over 0.02 eV. No other reconstruction was tried, whatever the real face does.", "method": {"r²SCAN+rVV10": "Plane-wave PAW in the DFT code, with a cutoff of 450 eV (the middle of a smooth one), 3 × 3 k-points centred on Γ, Gaussian smearing of 0.15 eV extrapolated to zero, and a dipole correction. Spin is collinear, with a free moment. Each site and saddle is converged to 0.03 eV/Å on DFT's own forces, and each saddle's DFT curvature along its path is negative or nearly zero, unless a doubt says otherwise. Forces had an SCF tolerance of 1e-6 eV an atom, which is looser than the default. Each energy had the default, and the program's search for lower electronic states.", "PBEsol": "Converged in the same way at its own lattice constant (-0.4%), with a cutoff of 420 eV. Its points began at r²SCAN+rVV10's, and it had no search of its own for other sites or paths.", "RPBE": "Converged in the same way at its own lattice constant (+2.4%), with a cutoff of 420 eV. Its points began at r²SCAN+rVV10's, and it had no search of its own for other sites or paths.", "search": "The learned potential PET-OMat-S v1.0.0, corrected to this case's 27 r²SCAN+rVV10 points, proposed the structures. From 6 unlike places it found 2 sites and traced 1 path between sites, and 4 exchanges with one surface atom, of which DFT followed the lowest if it came within about 0.6 eV of the hops. Every energy here is DFT's, but which sites a saddle joins, and the stability of each point in other directions, rest on that corrected potential.", "left_out": "The energies have no zero-point or thermal part, and no spin–orbit coupling. The cell is neutral, and the surface has no defects but those named."}, "known_errors": ["Against 87 measured barriers on flat faces, mostly of metals, r²SCAN+rVV10's median error is 26% (0.08 eV), more often too high than too low, which misses our mark of 20%. Between cases that share an adatom or a substrate and differ by over 0.1 eV, it has the right order in 169 of 186 pairs, with a mean error of 47% of the mean difference. The measurements have errors too, and those of different laboratories sometimes differ severalfold. On the 67 that all three have, the median errors are 25% in r²SCAN+rVV10, 26% in PBEsol and 19% in RPBE.", "Against 26 measured adsorption energies of metal atoms, nearly all on metals, r²SCAN+rVV10's median error is 26% (0.53 eV; always guessing the measured median gives 15%), and it binds too strongly in 21. That misses our mark of 10%.", "A harder search from other starts, begun on another potential, was made for 24 random cases of this sort. It changed none of 31 barriers by over 0.03 eV, and 2 more had a value in only one of the searches. Rearranged structures are only met by chance, and it met one over 0.1 eV below the usual search's lowest in 1 of those cases. In one its lowest site was 1.6 eV (20%) higher.", "In 15 random cases on flat metals, two more layers with a finer k-mesh and more vacuum changed barriers by a mean of 0.01 eV (2% of their mean size) and at most 0.03 eV, and adsorption energies by a mean of 0.04 eV (1% or less of their mean size) and at most 0.14 eV. In 1 case the larger cell gave no barrier. In one more the two cells' lowest sites were unlike structures, 2.8 eV apart.", "In 11 random cases on flat metals, a wider cell changed barriers by a mean of 0.01 eV (3% of their mean size) and at most 0.07 eV, and adsorption energies by a mean of 0.04 eV (1% of their mean size) and at most 0.11 eV. In one more the two cells' lowest sites were unlike structures, 1.1 eV apart."], "meanings": "An adsorption energy is from the clean slab and the free atom, and is negative where the atom binds. A barrier for hopping is the highest saddle on the lowest route that was found from the adatom's lowest site to a copy of it, less that site's energy. A structure counts as rearranged, and not as a site, if an atom of the slab has left its place, or if the adatom lies over 2 Å below where it would touch the slab from above (by covalent radii). In an exchange the adatom takes a surface atom's place, and that atom becomes the adatom. Its barrier also counts from the lowest site.", "energies_eV": {"barrier for hopping, in the easiest direction": {"r²SCAN+rVV10": 0.031, "PBEsol": 0.048, "RPBE": 0.023}, "barrier for exchange with a surface atom": {"r²SCAN+rVV10": 0.519, "PBEsol": 0.6, "RPBE": 0.245}, "adsorption energy": {"r²SCAN+rVV10": -3.137, "PBEsol": -3.518, "RPBE": -2.692}, "energy after an exchange, from the adatom's lowest site": {"r²SCAN+rVV10": -1.045}}, "agreement_between_methods": ["The barrier for hopping spans 0.025 eV among these 3 methods, or 74% of their mean size.", "The adsorption energy spans 0.826 eV among these 3 methods, or 27% of their mean size.", "Of the easiest hop and exchange, the easiest hop is lower in r²SCAN+rVV10, PBEsol and RPBE.", "They agree on the sign of each energy that more than one of them gives."], "rates_per_second": {"about": "At 25, 100, 250 and 400 °C, for crossing one copy of that saddle from the site that its barrier counts from, by transition-state theory with no tunnelling or recrossing. Every method takes r²SCAN+rVV10's prefactors, which treat the adatom alone, on a held slab, as a quantum harmonic oscillator. The prefactors haven't been checked against measurements, and an error of 0.1 eV in a barrier changes a rate 49-fold at 25 °C and 5.6-fold at 400 °C.", "hopping, in the easiest direction": {"prefactor": "2.6e12, 2.6e12, 2.6e12, 2.6e12 (from vibrations of 3.4, 3.4 and 5.9 THz at the site, and 4.6 and 5.7 THz across the saddle)", "note": "The barrier is under 3 kT from 25 °C in r²SCAN+rVV10, PBEsol and RPBE. The motion is then no longer by separate hops, and the rate is only a scale.", "r²SCAN+rVV10": "7.8e11, 9.9e11, 1.3e12, 1.5e12", "PBEsol": "4.0e11, 5.8e11, 8.9e11, 1.1e12", "RPBE": "1.1e12, 1.3e12, 1.6e12, 1.7e12", "fastest_over_slowest": "2.6, 2.2, 1.7, 1.5"}, "exchange with a surface atom": {"prefactor": "2.6e12, 2.6e12, 2.6e12, 2.6e12 (assumed to be that for hopping in the easiest direction, so these rates may be tenfold off or more)", "r²SCAN+rVV10": "4.4e3, 2.5e5, 2.6e7, 3.4e8", "PBEsol": "1.9e2, 2.0e4, 4.3e6, 8.4e7", "RPBE": "1.9e8, 1.3e9, 1.1e10, 3.8e10", "fastest_over_slowest": "1.0e6, 6.2e4, 2.6e3, 4.5e2"}}, "routes_in_r²SCAN+rVV10": {"barrier for hopping, in the easiest direction": "Routes of this height span the whole plane. On the corrected potential one of them has 2 moves, of 1.7 and 1.7 Å, and advances by (2.9, 0.0) Å.", "barrier for exchange with a surface atom": "On the corrected potential the Au atom that is pushed out ends 3.2 Å from where the adatom was."}, "sites_and_saddles_in_r²SCAN+rVV10": {"lowest site": {"place": "an fcc hollow (above no atom of the second layer)", "nearest_neighbours_A": "1 Au at 2.61, 2 Au at 2.62", "height_over_the_clean_slab's_outermost_atom_A": 1.96, "most_displaced_atom_of_the_slab": "Au, by 0.11 Å", "adatom's_Bader_charge_e": 0.98, "adatom's_Hirshfeld_moment_muB": 3.22, "cell's_moment_muB": 3.65, "change_in_the_work_function_eV": -0.93, "atoms_around_the_adatom_A": "V 0.00 0.00 0.00; Au 0.01 1.77 -1.92; Au -1.53 -0.89 -1.92; Au 1.54 -0.89 -1.92; Au -2.88 1.67 -1.94; Au 0.01 -3.34 -1.94; Au 2.89 1.67 -1.94"}, "saddle of the hop": {"energy_over_the_lowest_site_eV": 0.031, "place": "0.2 Å from a bridge", "nearest_neighbours_A": "1 Au at 2.55, 1 Au at 2.56, 1 Au at 2.80", "height_over_the_clean_slab's_outermost_atom_A": 1.87, "most_displaced_atom_of_the_slab": "Au, by 0.24 Å", "adatom's_Bader_charge_e": 1.01, "adatom's_Hirshfeld_moment_muB": 3.13, "cell's_moment_muB": 3.44, "change_in_the_work_function_eV": -0.87, "adatom's_rough_share_of_the_motion_along_the_path": 0.79, "atoms_around_the_adatom_A": "V 0.00 0.00 0.00; Au -0.64 -1.56 -1.92; Au 1.03 1.34 -1.92; Au -1.90 1.12 -1.72; Au 2.24 -1.27 -1.74; Au -3.48 -1.35 -1.87; Au -0.56 3.72 -1.87"}, "saddle of the exchange": {"energy_over_the_lowest_site_eV": 0.519, "nearest_neighbours_A": "1 Au at 2.47, 2 Au at 2.56", "height_over_the_clean_slab's_outermost_atom_A": 1.64, "most_displaced_atom_of_the_slab": "Au, by 1.67 Å, with its neighbours 1 V at 2.47, 2 Au at 2.66 Å", "adatom's_Bader_charge_e": 1.12, "adatom's_Hirshfeld_moment_muB": 2.84, "cell's_moment_muB": 3.09, "change_in_the_work_function_eV": -0.5, "adatom's_rough_share_of_the_motion_along_the_path": 0.34, "atoms_around_the_adatom_A": "V 0.00 0.00 0.00; Au 0.01 -2.45 -0.29; Au -1.52 1.19 -1.68; Au 1.53 1.19 -1.67; Au -2.53 -1.41 -1.49; Au 2.55 -1.41 -1.50; Au 0.01 0.18 -3.95; Au 0.01 3.64 -1.65"}, "end of the exchange": {"energy_over_the_lowest_site_eV": -1.045, "nearest_neighbours_A": "1 Au at 2.58, 3 Au at 2.81, 2 Au at 2.82, 2 Au at 2.87, 2 Au at 3.01", "height_over_the_clean_slab's_outermost_atom_A": -0.09, "most_displaced_atom_of_the_slab": "Au, by 2.49 Å, with its neighbours 1 V at 2.58, 2 Au at 2.71 Å", "place": "in the place of the atom that it pushed out", "adatom's_Bader_charge_e": 1.27, "adatom's_Hirshfeld_moment_muB": 2.45, "cell's_moment_muB": 2.81, "change_in_the_work_function_eV": -0.2, "atoms_around_the_adatom_A": "V 0.00 0.00 0.00; Au 0.00 -1.56 2.06; Au 0.00 1.63 -2.29; Au -1.43 -0.87 -2.26; Au 1.43 -0.87 -2.26; Au 1.43 2.42 0.10; Au -1.43 2.42 0.10; Au -2.87 -0.03 0.11; Au 2.87 -0.03 0.11; Au 1.53 -2.59 0.08; Au -1.53 -2.59 0.08; Au -2.90 1.63 -2.30; Au 2.90 1.63 -2.30; Au 0.00 -3.39 -2.28"}, "other site 1": {"energy_over_the_lowest_site_eV": 0.011, "place": "an hcp hollow (above an atom of the second layer)", "nearest_neighbours_A": "3 Au at 2.61", "height_over_the_clean_slab's_outermost_atom_A": 1.94, "most_displaced_atom_of_the_slab": "Au, by 0.12 Å", "adatom's_Bader_charge_e": 0.99, "adatom's_Hirshfeld_moment_muB": 3.19, "cell's_moment_muB": 3.49, "change_in_the_work_function_eV": -0.91, "atoms_around_the_adatom_A": "V 0.00 0.00 0.00; Au 0.00 -1.78 -1.91; Au -1.54 0.89 -1.91; Au 1.55 0.89 -1.91; Au 2.89 -1.67 -1.91; Au -2.89 -1.67 -1.91; Au 0.00 3.34 -1.91"}}, "clean_surface": {"work_function_eV": {"r²SCAN+rVV10": 5.18, "PBEsol": 5.23, "RPBE": 4.95}, "top_layer's_d_band_centre_from_the_Fermi_level_eV": {"r²SCAN+rVV10": {"Au": -3.71}}}, "free_atom": {"moment_muB": {"r²SCAN+rVV10": 5.0, "PBEsol": 5.0, "RPBE": 5.0}, "has_fractional_occupations_in": ["PBEsol"], "note": "Each is that method's lowest state, while the real atom has 3 unpaired electrons (by ASE's table)."}, "run_times": ["r²SCAN+rVV10 relaxation of a bulk metal in the DFT code (1 atoms): 8 s on 8 vCPUs (AMD EPYC).", "r²SCAN+rVV10 relaxation of a clean slab (64 atoms): 400 s on 16 vCPUs (AMD EPYC).", "search for sites and paths on the learned potential PET-OMat-S v1.0.0 (65 atoms): 115 s on 8 vCPUs (AMD EPYC).", "r²SCAN+rVV10 single points that steer the search in the DFT code, 7 runs (65 atoms): 15 to 35 s each on one H100.", "search for sites and paths on the learned potential PET-OMat-S v1.0.0, corrected to the DFT points so far, 5 runs (65 atoms): 93 to 176 s each on 8 vCPUs (AMD EPYC, Intel Xeon).", "r²SCAN+rVV10 points that settle a minimum, and its search for lower states, in the DFT code, 4 runs (65 atoms): 42 to 54 s each on one H100.", "r²SCAN+rVV10 points that settle a saddle, and its search for lower states, in the DFT code, 3 runs (65 atoms): 61 to 75 s each on one H100.", "r²SCAN+rVV10 single point of a clean slab, with the search for lower states, in the DFT code (64 atoms): 299 s on 16 vCPUs (AMD EPYC).", "r²SCAN+rVV10 states of a free atom in the DFT code (1 atoms): 68 s on 8 vCPUs (AMD EPYC).", "r²SCAN+rVV10 single points for the adatom's vibrations in the DFT code, 2 runs (65 atoms): 35 to 83 s each on one H100.", "PBEsol relaxation of a bulk metal in the DFT code (1 atoms): 7 s on 8 vCPUs (AMD EPYC).", "PBEsol relaxation of a clean slab, 2 runs (64 atoms): 18 to 185 s each on 16 vCPUs (AMD EPYC).", "PBEsol single point of a clean slab, with the search for lower states, in the DFT code (64 atoms): 193 s on 16 vCPUs (AMD EPYC).", "PBEsol states of a free atom in the DFT code (1 atoms): 22 s on 8 vCPUs (AMD EPYC).", "PBEsol points that settle a minimum, and its search for lower states, in the DFT code, 2 runs (65 atoms): 26 to 41 s each on one H100.", "PBEsol points that settle a saddle, and its search for lower states, in the DFT code, 2 runs (65 atoms): 33 to 46 s each on one H100.", "RPBE relaxation of a bulk metal in the DFT code (1 atoms): 7 s on 8 vCPUs (AMD EPYC).", "RPBE relaxation of a clean slab, 2 runs (64 atoms): 19 to 195 s each on 16 vCPUs (AMD EPYC).", "RPBE single point of a clean slab, with the search for lower states, in the DFT code (64 atoms): 187 s on 16 vCPUs (AMD EPYC).", "RPBE states of a free atom in the DFT code (1 atoms): 31 s on 8 vCPUs (AMD EPYC).", "RPBE points that settle a minimum, and its search for lower states, in the DFT code, 2 runs (65 atoms): 37 to 43 s each on one H100.", "RPBE points that settle a saddle, and its search for lower states, in the DFT code, 2 runs (65 atoms): 35 to 66 s each on one H100."]}